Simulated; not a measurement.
{"formula": "Sc3Hf4NbN8", "space_group": "R-3m", "property": "orbital make-up of the electronic states", "method": {"name": "r²SCAN, with Löwdin's projections of the states", "program": "our DFT code", "known_error": "In our tests on 61 crystals, our DFT code and VASP agreed within 0.05 eV on a centre and 1 point on a share nine times in ten, but another choice of orbitals often changes a share by 10 to 60% of itself, and typically moves a centre by 0.1 eV, or by 0.3 for an early metal's d and 0.7 for a metal's p."}, "notes": ["Our DFT code projects the states on free atoms' orbitals, made orthogonal by Löwdin's method, and our own script averages over energy, so counts and shares are approximate.", "A shell's centre is the mean energy of the middle 80% of its filled states, over all its element's atoms, and its marks are the means around their 10% and 90% points. Its count includes its share of the bonds, so a formally empty shell has one too.", "What a shell has below the lowest energy that is counted, as in the 2s bands of N, O and F, is left out, so its count can be short.", "Energies are from the Fermi level, and states are counted down to −12 eV. A shell may have gaps between its marks, so its centre is a mean and needn't be a level. Weight in a distant band can pull a mark far out, and the centre too.", "Densities of states are of both spins, and are converged to about 5%, except beside narrow peaks and in dips. Those at the Fermi level are averaged over about 0.1 eV, so beside a steep edge they take in its tail.", "The rest of the states lies in shells that aren't named, such as most elements' outer s, or in no orbital, as between the atoms. Most metals' empty p shells aren't projected on, so their neighbours' counts and shares take in part of that weight.", "The d shell of Sc is wide enough to take in part of the neighbours' states, so its weight in the filled states and at the Fermi level can be too high.", "These states are calculated without spin–orbit coupling, which would split Hf 5d."], "values": {"filled_shells": {"Sc 3d": {"electrons_per_atom": 1.6, "centre_eV": -4.25, "lower_mark_eV": -6.7, "upper_mark_eV": -0.6}, "Hf 5d": {"electrons_per_atom": 2.3, "centre_eV": -4.99, "lower_mark_eV": -7.2, "upper_mark_eV": -0.9}, "Nb 4d": {"electrons_per_atom": 3.6, "centre_eV": -3.55, "lower_mark_eV": -6.8, "upper_mark_eV": -0.3}, "N 2p": {"electrons_per_atom": 4.2, "centre_eV": -5.31, "lower_mark_eV": -7.0, "upper_mark_eV": -3.7}}, "states_at_the_fermi_level_per_eV_per_atom": 0.25, "mean_states_per_eV_per_atom_in_ranges_from_the_fermi_level": {"−1.5 to 0 eV": 0.19, "−0.3 to 0 eV": 0.21, "0 to 0.3 eV": 0.28, "0 to 1.5 eV": 0.33}, "shares_at_the_fermi_level_percent": {"Hf 5d": 30, "Nb 4d": 27, "Sc 3d": 24, "N 2p": 17, "the rest": 2}, "states_at_the_fermi_level_per_eV_per_atom_of_its_element": {"Sc 3d": 0.32, "Hf 5d": 0.3, "Nb 4d": 1.09, "N 2p": 0.084}}, "structure": {"cell": {"a": 6.37, "c": 15.537}, "sites": [["Sc", "9d", 0.5, 0, 0.5], ["Hf", "3a", 0, 0, 0], ["Hf", "9e", 0.5, 0, 0], ["Nb", "3b", 0, 0, 0.5], ["N", "6c", 0, 0, 0.2517], ["N", "18h", 0.165, 0.835, 0.0816]], "relaxed_in": "r²SCAN", "starting_structure": "a calculated one from the Alexandria database"}, "ground_state": {"method": "r²SCAN", "program": "our DFT code", "energy_above_hull_meV_per_atom": 34, "magnetic_order": "none"}, "notes_on_the_results": {"notes": ["Within 1.5 eV of the Fermi level the density of states, per eV and atom and averaged over about 0.1 eV, is highest (0.37) at +1.40 eV. Within 1.5 eV of the Fermi level it is lowest (0.11) at the lower end of that range."]}, "run_times": {"this_property": ["Our DFT code, r²SCAN single point with density of states (16 atoms, 7×7×7 k-mesh, 13×13×13 k-mesh for the density of states): 35 s on 16 vCPUs (AMD EPYC)."]}}